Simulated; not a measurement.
{"formula": "Sm2Mn3Sb4S12", "space_group": "P-1", "property": "relaxed structure and ground state", "method": {"name": "vdW-DF-cx", "program": "VASP 6.6.1", "in_general": "The crystal is relaxed with density functional theory in VASP, a plane-wave PAW code, using vdW-DF-cx, a nonlocal van der Waals functional, with spin. DFT starts from a learned potential's guess (PET-MAD or PET-OMat) where that lies near the starting structure, and from the starting structure too where the guess goes far. A few collinear magnetic orders are tried wherever a moment survives, and the relaxation keeps the starting symmetry unless such an order lowers it. All this is at 0 K, for perfectly ordered crystals, without zero-point energy, spin–orbit coupling or a Hubbard U. VASP gives the energies, forces and stresses, and our own optimiser moves the atoms and the cell, with the stress corrected for the finite cutoff.", "caveats": ["Sm's empty 4f level may really lie below the conduction band, and narrow the gap.", "Holding 4f in the core can leave false steps in formation energy against La and Lu, which keep it in the valence. We haven't measured them in vdW-DF-cx. A frozen 4f shell overstates the lanthanides' contraction. In our r²SCAN tests against measured cells, insulators' volumes were typically 2% too large with Pr or Nd and 1 to 2% too small with Dy to Tm, against 0.5% too large with Y, La or Lu.", "This functional's exchange is a GGA's, which makes a magnetic insulator's gap far too narrow, or closes it. In our test rev-vdW-DF2 gave NiCl₂ 1.0 eV, where HSE06 gave 4.2.", "Our PAW files hold the 4f electrons of Sm in the core, as those of a trivalent ion, so its 4f moments and levels are left out unless a method treats that shell by name."]}, "notes": ["Sm is calculated as trivalent, with its 4f electrons held in the core, so their moment and levels are left out.", "This functional's exchange is a GGA's, which makes a magnetic insulator's gap far too narrow, or closes it. In our test rev-vdW-DF2 gave NiCl₂ 1.0 eV, where HSE06 gave 4.2."], "values": {"volume_Å3_per_atom": 20.97, "density_g_per_cm3": 5.04, "formation_energy_eV_per_atom": -0.853, "band_gap_eV": 0.65, "least_direct_gap_eV": 0.83, "magnetic_order_without_4f_moments": "antiferromagnetic", "net_spin_moment_without_4f_moments_μB_per_formula_unit": 0.0, "largest_atomic_spin_moment_without_4f_moments_μB": 3.98}, "structure": {"cell": {"a": 3.833, "b": 9.989, "c": 11.893, "alpha": 93.03, "beta": 98.88, "gamma": 100.88}, "sites": [["Sm", "2i", 0.106, 0.3412, 0.8609], ["Mn", "1a", 0, 0, 0], ["Mn", "2i", 0.2271, 0.9877, 0.3836], ["Sb", "2i", 0.2787, 0.7347, 0.8134], ["Sb", "2i", 0.4622, 0.3374, 0.5428], ["S", "2i", 0.0731, 0.4757, 0.6502], ["S", "2i", 0.1354, 0.0784, 0.1983], ["S", "2i", 0.1873, 0.8611, 0.55], ["S", "2i", 0.2699, 0.4429, 0.1022], ["S", "2i", 0.4204, 0.8209, 0.0241], ["S", "2i", 0.4621, 0.1939, 0.7079]], "relaxed_in": "vdW-DF-cx", "starting_structure": "a measured one from the Crystallography Open Database", "before_relaxation": {"space_group": "C2/m", "cell": {"a": 19.878, "b": 3.903, "c": 14.875, "beta": 126.63}, "sites": [["Sm", "4i", 0.24, 0, 0.1333], ["Mn", "2a", 0, 0, 0], ["Mn", "4i", 0.1987, 0, 0.3779], ["Sb", "4i", 0.1056, 0, 0.551], ["Sb", "4i", 0.4627, 0, 0.1893], ["S", "4i", 0.0561, 0, 0.1966], ["S", "4i", 0.1702, 0, 0.8946], ["S", "4i", 0.2549, 0, 0.7081], ["S", "4i", 0.348, 0, 0.5503], ["S", "4i", 0.3959, 0, 0.9754], ["S", "4i", 0.4107, 0, 0.346]]}}, "measured": ["Measured at an unlisted temperature, in space group C2/m: a = 19.878 Å, b = 3.903 Å, c = 14.875 Å and β = 126.63° (Zhao et al., Inorganic Chemistry, 2010; COD 4316011). The relaxed volume is 4.9% smaller. The relaxed crystal is less symmetric than the measured one: its cell's shape differs by strains of up to 0.6%, and its atoms are displaced by up to 0.19 Å."], "notes_on_the_results": {"notes": ["Relaxed Sm₂Mn₃Sb₄S₁₂: space group P-1, 21 atoms in the primitive cell, 20.97 Å³ per atom, 5.04 g/cm³", "The crystal began in space group C2/m with 21 atoms in the primitive cell, and lost some of that symmetry.", "Neighbours: Sm has 8 S at 2.86 to 2.93 Å. Mn1 and Mn2 have 6 S at 2.39 to 2.92 Å [MnS₆ octahedron, uneven bonds, angles 82 to 100°]. Sb1 has 6 S at 2.55 to 3.05 Å [1 more S at 3.43 Å]. Sb2 has 5 S at 2.49 to 2.90 Å. S1 has 3 Sb (1 at 2.59, 1 at 2.64 and 1 at 3.05 Å) and 1 Sm at 2.90 Å. S2 has 2 Mn at 2.39 and 2.43 Å and 2 Sb at 2.66 and 2.67 Å. S3 has 3 Mn (1 at 2.41, 1 at 2.45 and 1 at 2.57 Å) and 2 Sb at 2.86 and 2.90 Å. S4 has 2 Sb at 2.82 and 2.83 Å and 3 Sm (2 at 2.86 and 1 at 2.92 Å). S5 and S6 have 1 Sb at 2.49 to 2.55 Å, 2 Mn at 2.62 to 2.92 Å and 2 Sm at 2.89 to 2.93 Å. The shortest Mn–Mn distance is 3.17 Å, Sb–Sb 3.43 Å, Mn–Sb 3.77 Å, Sm–Sm 3.83 Å, Sm–Mn 3.85 Å and Sm–Sb 3.95 Å.", "Formation energy: −0.853 eV per atom, from rhombohedral Sm (space group R-3m), antiferromagnetic fcc Mn (space group Fm-3m, not its usual form), rhombohedral Sb (space group R-3m) and orthorhombic S₈ (space group Fddd).", "Holding 4f in the core can leave false steps in formation energy against La and Lu, which keep it in the valence. We haven't measured them in vdW-DF-cx. A frozen 4f shell overstates the lanthanides' contraction. In our r²SCAN tests against measured cells, insulators' volumes were typically 2% too large with Pr or Nd and 1 to 2% too small with Dy to Tm, against 0.5% too large with Y, La or Lu. Sm's empty 4f level may really lie below the conduction band, and narrow the gap.", "Magnetism: antiferromagnetic, with no net moment. Spins are opposed in all of the Mn2–Mn2 pairs at 3.17 Å and in none at 3.51 Å. The spins form alternating (102) layers, 2.9 Å apart. The moments within atomic spheres, whose radii are about 0.4 of each atom's shortest bond and so grow with it, are Mn1 ±3.98, Mn2 ±3.94 μB. Sm's 4f moment is left out, since its 4f electrons are held in the core.", "This is the lowest state found from 11 collinear starts. On the structure relaxed from parallel spins, rougher runs with fewer k-points give the states these energies in meV per Mn, by the share of pairs that are opposed: this order (half of Mn2–Mn2 at 3.49 Å, all of Mn1–Mn2 at 4.46 Å and half of Mn1–Mn1 at 10.03 Å), −65; all of Mn2–Mn2 at 3.49 Å, all of Mn1–Mn2 at 4.46 Å and all of Mn1–Mn1 at 10.03 Å, −51; all of Mn2–Mn2 at 3.49 Å, all of Mn1–Mn2 at 4.46 Å and none of Mn1–Mn1 at 10.03 Å, −50; parallel, 0. With each relaxed and with the full k-points, this state lies 80 meV per Mn below parallel spins. The list leaves out further states, from −43 up. In the list, the state at 0 is a metal.", "Band gap (vdW-DF-cx): 0.65 eV, indirect. The least direct gap is 0.83 eV. That is in the zone of the magnetic cell, which is twice as large as the crystal's primitive cell and folds its bands."]}, "run_times": {"this_calculation": ["The learned potential PET-OMat, first guess at the structure, which DFT may not use (21 atoms): 16 s on 4 vCPUs (AMD EPYC).", "VASP, vdW-DF-cx single point, 17 runs (spin-polarised): from 1.9 min (21 atoms, 12 k-points, light settings) to 28 min (42 atoms, 40 k-points, light settings) on 32 vCPUs, summing to 4.3 h.", "The learned potential PET-OMat, finite-difference Hessian to precondition DFT's relaxation, 3 runs: from 9 s (21 atoms) to 14 s (42 atoms) on 4 vCPUs, summing to 33 s.", "VASP, vdW-DF-cx relaxation, 3 runs (spin-polarised): from 16 min (21 atoms, 24 k-points, 5 steps) to 88 min (42 atoms, 12 k-points, 7 steps) on 32 vCPUs (AMD EPYC), summing to 2.0 h.", "VASP, vdW-DF-cx single point with band energies (42 atoms, 24 k-points, bands at 207 k-points, spin-polarised): 4.4 h on 32 vCPUs (AMD EPYC).", "Together these used 346 vCPU-hours."]}}